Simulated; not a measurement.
{"formula": "Hf2Ta4Al3C3", "space_group": "C2/c", "property": "relaxed structure and formation energy", "method": {"name": "r²SCAN", "program": "dft", "known_error": "On alloys and other crystals with few anions or none in our tests, it missed measured formation enthalpies by 0.05 eV per atom and volumes by 1.5% on average. Its competing phases and elements may have used any of our builds. Put on one zero, their energies agreed within 0.13 meV per atom in nine of ten, but about one magnetic run in fifty ended in another state."}, "notes": ["A learned potential took the relaxation's first steps, and DFT finished it. No distortion of lower symmetry was looked for, except any that an order of spins or orbitals brings, so the crystal may be unstable against one.", "The values with spin–orbit coupling rest on a further run, with no atom moved. All the others leave it out.", "The hull is built from a list of measured and predicted phases of these elements, in the same method. Most of those were relaxed by a learned potential and then loosely by DFT, which in a few left the potential's cell as it was.", "In our tests the cohesive energies of 22 transition metals missed by 0.4 eV per atom on average, and a compound carries its elements' errors in proportion.", "The states at the Fermi level are averaged over about 0.1 eV.", "A label such as Ta1 counts that element's sites, in the structure's order.", "The formation energy is relative to hcp Hf, bcc Ta, fcc Al and graphite.", "Our list of phases has no other structure of this formula, so none was compared."], "structure": {"cell": {"a": 9.406, "b": 5.427, "c": 14.36, "beta": 102.7}, "sites": [["Hf", "8f", 0.0485, 0.082, 0.9013], ["Ta", "8f", 0.1119, 0.4126, 0.0854], ["Ta", "8f", 0.2234, 0.4184, 0.4147], ["Al", "4e", 0, 0.533, 0.25], ["Al", "8f", 0.1919, 0.1076, 0.251], ["C", "4c", 0.25, 0.25, 0], ["C", "8f", 0.0837, 0.251, 0.5]], "relaxed_in": "r²SCAN", "before_relaxation": {"source": "a calculated one from the Open Quantum Materials Database", "space_group": "C2/c", "cell": {"a": 9.446, "b": 5.452, "c": 14.408, "beta": 102.72}, "sites": [["Hf", "8f", 0.0491, 0.0821, 0.9027], ["Ta", "8f", 0.112, 0.413, 0.0857], ["Ta", "8f", 0.223, 0.4183, 0.4142], ["Al", "4e", 0, 0.5405, 0.25], ["Al", "8f", 0.1883, 0.1041, 0.2509], ["C", "4c", 0.25, 0.25, 0], ["C", "8f", 0.0838, 0.2511, 0.5]]}}, "values": {"formation_energy_eV_per_atom": -0.684, "energy_above_hull_meV_per_atom": 5, "cohesive_energy_eV_per_atom": 7.2, "band_gap_eV": 0.0, "states_at_fermi_level_per_eV_per_atom": 0.3, "unenhanced_sommerfeld_coefficient_mJ_per_K2_per_mol_of_atoms": 0.71, "density_g_per_cm3": 11.12, "volume_Å3_per_atom": 14.9, "magnetic_order": "none", "formation_energy_with_spin_orbit_eV_per_atom": -0.69, "band_gap_with_spin_orbit_eV": 0.0, "states_at_fermi_level_with_spin_orbit_per_eV_per_atom": 0.29, "dimensions_of_bonding": 3, "is_polar": false, "nearest_neighbours_Å": {"Ta–C": 2.16, "Hf–C": 2.27, "Ta–Al": 2.85}, "neighbours": {"Hf": "3 C (2 at 2.27 and 1 at 2.29 Å), 3 Al (1 at 2.96, 1 at 2.97 and 1 at 2.98 Å), 8 Ta (2 at 3.11, 2 at 3.14 and 4 at 3.16 Å) and 1 Hf at 3.28 Å", "Ta1 and Ta2": "3 C at 2.16 to 2.18 Å, 3 Al at 2.85 to 2.87 Å, 5 Ta at 3.01 to 3.15 Å and 4 Hf at 3.11 to 3.16 Å", "Al1 and Al2": "4 Ta at 2.85 to 2.87 Å, 4 Al at 2.93 Å and 2 Hf at 2.96 to 2.98 Å", "C1 and C2": "4 Ta at 2.16 to 2.18 Å and 2 Hf at 2.27 to 2.29 Å [CTa₄Hf₂ octahedron]"}, "lowest_mixture_of_other_formulas": [{"formula": "Ta2C", "space_group": "P-3m1", "share_of_atoms": 0.424, "formation_energy_eV_per_atom": -0.698, "structure_is_from": "the Materials Project"}, {"formula": "HfAl2", "space_group": "P6_3/mmc", "share_of_atoms": 0.228, "formation_energy_eV_per_atom": -0.512, "structure_is_from": "the Materials Project"}, {"formula": "Hf5TaC6", "space_group": "C2/m", "share_of_atoms": 0.217, "formation_energy_eV_per_atom": -1.049, "structure_is_from": "Alexandria"}, {"formula": "TaAl3", "space_group": "I4/mmm", "share_of_atoms": 0.13, "formation_energy_eV_per_atom": -0.369, "structure_is_from": "the Materials Project"}], "energy_above_that_mixture_meV_per_atom": 5}, "notes_on_the_results": {"notes": ["Through its 3 C, Hf shares edges with 1 Hf and 2 Ta, and corners with 1 Hf (Hf–C–Hf 180°) and 8 Ta. Through its 3 C, each Ta shares edges with 1 Hf and 2 Ta, and corners with 4 Hf and 5 Ta (Ta–C–Ta 92 to 180°). That count leaves out Al.", "No lower state came from starting with parallel spins."]}, "run_times": {"relaxation_and_ground_state": ["The learned potential PET-MAD, first guess at the structure, which DFT may not use (24 atoms): 12 s on 4 vCPUs (AMD EPYC).", "r²SCAN single point, 5 runs (24 atoms): from 6 s (30 k-points, spin-polarised) to 31 s (98 k-points, spin-polarised, light settings) on 16 vCPUs, summing to 63 s.", "r²SCAN relaxation (24 atoms, 120 k-points, 6 steps): 15 s on 16 vCPUs (AMD EPYC).", "r²SCAN single point with band energies (24 atoms, 144 k-points, bands at 164 k-points): 21 s on 16 vCPUs (AMD EPYC).", "r²SCAN single point with density of states (24 atoms, 54 k-points, 432-point k-mesh for the density of states): 14 s on 16 vCPUs (AMD EPYC).", "r²SCAN+SOC single point with density of states (24 atoms, 54 k-points, 432-point k-mesh for the density of states): 3.2 min on 16 vCPUs (Intel Xeon).", "Together these used 82 vCPU-minutes."]}}